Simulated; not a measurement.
{"formula": "Mg3In", "space_group": "Pmmm", "property": "plasma frequency and Fermi velocity", "method": {"name": "r²SCAN", "program": "The DFT code and BoltzTraP2 26.3.1", "known_error": "In our tests on 28 metals, its plasma frequencies missed the measured ones by 13% in the median and were mostly too high, most of all in the magnets Fe and FeSn, at 1.7 and 2.6 times the measured."}, "notes": ["BoltzTraP2 interpolated the bands from 2520 irreducible k-points. The sums over the Fermi surface are at 300 K, without spin–orbit coupling. The plasma frequency is Drude's, unscreened. All electrons are taken to have one mean free path λ, which isn't calculated. Correlations that make electrons heavier are left out."], "structure": {"cell": {"a": 3.258, "b": 4.421, "c": 6.269}, "sites": [["Mg", "1a", 0, 0, 0], ["Mg", "2t", 0.5, 0.5, 0.2507], ["In", "1c", 0, 0, 0.5]], "relaxed_in": "r²SCAN", "starting_structure": "a calculated one from the Alexandria database"}, "values": {"plasma_frequency_eV": 7.61, "rms_fermi_velocity_1e5_m_per_s": 11.8, "resistivity_times_mean_free_path_1e-16_ohm_m2": 10.5, "lowest_plasma_frequency_eV": 7.29, "highest_plasma_frequency_eV": 7.84, "resistivity_times_mean_free_path_along_best_axis_1e-16_ohm_m2": 10.1, "resistivity_times_mean_free_path_along_worst_axis_1e-16_ohm_m2": 11.3}, "ground_state": {"method": "r²SCAN", "program": "dft", "energy_above_hull_meV_per_atom": 31, "magnetic_order": "none"}, "notes_on_the_results": {"notes": ["The plasma frequency is 7.84 eV along a, 7.70 along b and 7.29 along c, with a root mean square of 7.61. On their own k-mesh, these sums have 0.36 states per eV and atom at the Fermi level.", "The resistivity times λ is 10.1 × 10⁻¹⁶ Ω m² along b, 10.3 along a and 11.3 along c, with a harmonic mean of 10.5.", "The remaining notes are on the crystal's structure and ground state.", "The crystal lies 31 meV per atom above another structure of this formula, one from the Materials Project in space group R-3m."]}, "run_times": {"this_property": ["r²SCAN single point with band energies, 5 runs (4 atoms, 490 k-points): from 15 s (bands at 320 k-points) to 22 s (bands at 378 k-points) on 4 vCPUs (Intel Xeon), summing to 86 s.", "r²SCAN single point with band energies, 2 runs (4 atoms, 490 k-points): 10 s (bands at 928 k-points) and 21 s (bands at 2,520 k-points) on 16 vCPUs (Intel Xeon).", "BoltzTraP2, band interpolation and Boltzmann transport, 4 runs (4 atoms, 6 bands): from 11 s (378 irreducible k-points) to 42 s (2,520 irreducible k-points) on 4 vCPUs (Intel Xeon), summing to 86 s.", "Together these used 20 vCPU-minutes."]}}